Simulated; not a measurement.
{"material": "HfO2 with Y on 6.25% of the cation sites and compensating vacancies on 1.56% of the O sites, stress-free", "series": ["Fluorite oxides with 2 Y on cation sites and 1 anion vacancy, in a cell of 32 formula units, stress-free: the host changes", "HfO2 with 2 X on cation sites and 1 anion vacancy, in a cell of 32 formula units, stress-free: the element X changes", "HfO2 with 2n Y on cation sites and n anion vacancies, in a cell of 32 formula units, stress-free: the number n changes", "HfO2 with 2 Y on cation sites and 1 anion vacancy, in a cell of 32 formula units, stress-free: the dopants' arrangement changes"], "method": "Plane-wave PAW DFT in our DFT code, with static nuclei, in a neutral periodic cell of 32 formula units, Hf30Y2O63. Structures were searched with the learned potential PET-MAD, which also proposed the steps, and relaxed on r²SCAN+rVV10's forces at the k-point (¼, ¼, ¼). Values in r²SCAN, PBEsol and LDA are each relaxed again in that functional, on its own lattice, and HSE06's are single points on the r²SCAN+rVV10 structures. Energies, gaps and charges are taken on four k-points that include Γ, after a search for lower electronic states, which also tries spin in the main method, and in the others if the gap is narrow. A gap is between the last filled and the first empty level there, a defect's included. The smooth cutoff is centred at 570 eV, or 510 eV in HSE06. The cell's edges are free and its angles held. The polar phase's long axis is a, its polar and spacer layers alternate along b, and its polar axis is c. Space groups are those of the pure oxides. The starting state was tested for a plateau by relaxing its atoms further, towards 0.001 eV/Å, and then its cell if they moved, and any fall of over 0.5 meV per formula unit was kept. The reversed states and any minimum on a route weren't tested so. The cations are in one fixed quasi-random arrangement. Coordinations are Hoppe's effective ones, with their weighted bond lengths. The dopants' and vacancies' sites aren't searched again in the reversed state, so it can differ in energy. Uniform reversal is a climbing elastic band on which the rows of anions along c are held in step, as is the ions' net shift along a and b. The atoms are otherwise free. A barrier is its top over the starting state. That top wasn't tested for a second unstable direction, so a lower way may lie beside it. The polarisation is half the charge that a reversal moves along c, by Berry phases. Those phases, and the images' and the reversed state's energies, are at (¼, ¼, ¼). The steepest slope is the field along c at which the band's own path would run downhill throughout. Nothing is relaxed in a field, so it only estimates the intrinsic coercive field. Real films switch by nuclei and moving walls, at lower fields. The free path holds no atoms, and its barrier depends on the cell's size. It was searched with PET-MAD, on which its way between the saddles rests. The other methods have only the saddle that is highest in the main one.", "known_errors": ["The checks against measurements give mean differences, for r²SCAN+rVV10 unless another method is named. Our marks were set beforehand. A value's is in brackets, and changes between compositions or stresses have to be within 50% of their size, with 80% going the right way.", "The polarisation by the tetragonal route, against spontaneous ones inferred from Y-doped HfO2 films: 12% off on 3 values (mark 20%). This met our marks.", "That polarisation, against √3 times the remanent one of (111) HfO2 films with Ce, Y or Zr: 2.1 times as large on 5 values (mark 20%); the changes are 46% off; 2 of 2 go the right way. This missed our marks. A remanent value counts only the part of a film that is polar and switches.", "The steepest slope of a uniform reversal's energy against its polarisation, on the route where it's least, against the coercive fields along c of (111) HfO2 films with Ce, Y or Zr: 7.7 times as large on 5 values (mark 50%). This missed our marks. Films switch by nuclei and moving walls.", "Barriers have no measured values. Other dopants weren't checked, nor the effects of vacancies or strain.", "VASP's r²SCAN+rVV10 differs by 4% on 22 barriers (of 74 meV per formula unit on average).", "In undoped crystals, on 24 barriers (of 106 meV per formula unit on average), the differences from the RPA are 5% for r²SCAN+rVV10, 7% for r²SCAN, 5% for PBEsol, 9% for LDA and 12% for HSE06.", "The free path is searched twice, the second time harder, and the lower sound one is kept. ", "Our DFT code warns that the Berry phases' mesh is coarse, but 2×2×4 k-points changed 15 polarisations by 0.3% at most.", "Another quasi-random arrangement of the dopants changed 48 uniform barriers by 11% on average, and 37 meV per formula unit at most."], "starting_state": {"r²SCAN+rVV10": {"a_b_c_A": [5.245, 5.034, 5.073], "volume_per_cation_site_A3": 33.48, "by_element": {"Y": {"coordination": 6.4, "bond_A": 2.254, "bader_charge_e": 2.24}, "Hf": {"coordination": 6.7, "bond_A": 2.129, "bader_charge_e": 2.73}, "O": {"coordination": 3.4, "bond_A": 2.133, "bader_charge_e": -1.37}}, "mean_anion_shifts_from_fluorite_A": {"tetragonal_along_a": 0.342, "polar_along_c": 0.271, "antipolar_along_c": 0.272}}, "gap_eV": {"r²SCAN+rVV10": 3.83, "HSE06": 4.94}}, "uniform_reversal": {"by the tetragonal structure": {"motion": "The threefold oxygens go back through their fluorite sites, and the same layers end polar.", "barrier_meV_per_formula_unit": {"r²SCAN+rVV10": 66.4, "r²SCAN": 66.1, "PBEsol": 62.0, "LDA": 60.2, "HSE06": 61.0}, "polarisation_uC_per_cm2": {"r²SCAN+rVV10": 49.0, "r²SCAN": 47.5, "PBEsol": 49.5, "LDA": 51.7}, "steepest_slope_as_a_field_there_and_back_MV_per_cm": {"r²SCAN+rVV10": [16.4, 12.7], "r²SCAN": [16.6, 12.5], "PBEsol": [16.1, 12.3], "LDA": [16.7, 12.2]}, "reversed_state's_energy_meV_per_formula_unit": {"r²SCAN+rVV10": 17.9, "r²SCAN": 17.5, "PBEsol": 15.8, "LDA": 16.2}, "r²SCAN+rVV10": {"tetragonal_minimum": "a distorted one, in which only 46% of the Hf and Zr that could have eight bonds keep them", "anions'_mean_travel_against_the_cations_A": 0.534, "effective_charge_of_an_anion_over_that_travel_e": -1.95, "images": {"charge_switched_uC_per_cm2": [0.0, 6.4, 13.1, 20.4, 28.5, 37.1, 43.2, 53.5, 68.2, 75.9, 83.7, 91.1, 97.9], "energy_meV_per_formula_unit": [0.0, 9.9, 31.9, 52.2, 59.4, 53.9, 48.6, 55.6, 66.3, 61.6, 46.5, 27.4, 17.9], "largest_force_left_eV_per_A": 0.04}}, "top": {"r²SCAN+rVV10": {"a_b_c_A": [5.204, 5.073, 5.077], "volume_per_cation_site_A3": 33.51, "by_element": {"Y": {"coordination": 6.8, "bond_A": 2.269, "bader_charge_e": 2.25}, "Hf": {"coordination": 6.3, "bond_A": 2.124, "bader_charge_e": 2.73}, "O": {"coordination": 3.2, "bond_A": 2.132, "bader_charge_e": -1.37}}, "mean_anion_shifts_from_fluorite_A": {"tetragonal_along_a": 0.28, "polar_along_c": -0.095, "antipolar_along_c": -0.08}}, "gap_eV": {"r²SCAN+rVV10": 4.38, "HSE06": 5.5}}}, "with the layers changing roles": {"motion": "The spacer layers turn polar as the polar ones turn into spacers. Halfway is the Pbcn structure, or the tetragonal one where the antipolar shift vanishes.", "barrier_meV_per_formula_unit": {"r²SCAN+rVV10": 96.0, "r²SCAN": 69.2, "PBEsol": 92.6, "HSE06": 57.3}, "HSE06_along_the_band": {"about": "The r²SCAN+rVV10 top is image 8, where the start is 0. HSE06 was run on each inner image whose r²SCAN+rVV10 energy over the start is positive and exceeds 80% of HSE06's at that top, and its highest counts as its top. Its own path wasn't relaxed.", "energy_by_image_meV_per_formula_unit": {"2": 33.1, "3": 48.9, "4": 43.6, "5": 35.3, "6": 32.3, "7": 41.4, "8": 53.5, "9": 57.3, "10": 43.2}}, "another_way": "In r²SCAN+rVV10 this band keeps an antipolar shift halfway, as the Pbcn structure does. A second band to the same state, begun by the tetragonal structure, has a barrier of 65.8 meV per formula unit. So this route's other values aren't for the lowest way to that state.", "polarisation_uC_per_cm2": {"r²SCAN+rVV10": 49.3, "r²SCAN": 47.0, "PBEsol": 49.2, "LDA": 51.4}, "steepest_slope_as_a_field_there_and_back_MV_per_cm": {"r²SCAN+rVV10": [17.4, 14.9], "r²SCAN": [13.8, 11.7], "PBEsol": [16.6, 14.1]}, "reversed_state's_energy_meV_per_formula_unit": {"r²SCAN+rVV10": 16.6, "r²SCAN": 16.1, "PBEsol": 16.7, "LDA": 18.1}, "no_field": "In LDA the band takes another way, or is too irregular for one.", "antipolar_shift_near_halfway_A": {"r²SCAN+rVV10": 0.36, "r²SCAN": 0.38, "PBEsol": 0.36, "LDA": 0.01}, "r²SCAN+rVV10": {"anions'_mean_travel_against_the_cations_A": 0.538, "effective_charge_of_an_anion_over_that_travel_e": -1.94, "images": {"charge_switched_uC_per_cm2": [0.0, 9.6, 20.0, 30.0, 40.1, 44.7, 48.4, 51.7, 57.9, 66.9, 77.2, 88.4, 98.6], "energy_meV_per_formula_unit": [0.0, 15.9, 52.4, 81.1, 90.6, 89.6, 89.3, 92.7, 96.1, 88.5, 62.5, 29.4, 16.6], "largest_force_left_eV_per_A": 0.04}}, "top": {"r²SCAN+rVV10": {"a_b_c_A": [5.513, 5.018, 5.141], "volume_per_cation_site_A3": 35.56, "by_element": {"Y": {"coordination": 5.8, "bond_A": 2.244, "bader_charge_e": 2.25}, "Hf": {"coordination": 5.7, "bond_A": 2.082, "bader_charge_e": 2.73}, "O": {"coordination": 2.9, "bond_A": 2.09, "bader_charge_e": -1.37}}, "mean_anion_shifts_from_fluorite_A": {"tetragonal_along_a": 0.47, "polar_along_c": -0.051, "antipolar_along_c": 0.312}}, "gap_eV": {"r²SCAN+rVV10": 4.0, "HSE06": 5.13}}}, "across the cation planes": {"motion": "The threefold oxygens go on through a plane of cations, by the Pbcm structure. That moves charge the opposite way to the other two routes.", "barrier_meV_per_formula_unit": {"r²SCAN+rVV10": 164.3, "r²SCAN": 176.0, "PBEsol": 164.8, "LDA": 162.3, "HSE06": 193.0}, "polarisation_uC_per_cm2": {"r²SCAN+rVV10": 67.5, "r²SCAN": 68.5, "PBEsol": 67.1, "LDA": 67.0}, "steepest_slope_as_a_field_there_and_back_MV_per_cm": {"r²SCAN+rVV10": [18.6, 17.9], "r²SCAN": [19.3, 19.1], "PBEsol": [19.0, 18.4], "LDA": [19.5, 18.8]}, "reversed_state's_energy_meV_per_formula_unit": {"r²SCAN+rVV10": 3.2, "r²SCAN": 3.3, "PBEsol": 2.9, "LDA": 2.8}, "r²SCAN+rVV10": {"anions'_mean_travel_against_the_cations_A": 0.706, "effective_charge_of_an_anion_over_that_travel_e": -2.03, "images": {"charge_switched_uC_per_cm2": [0.0, 7.6, 17.9, 31.4, 48.4, 67.4, 86.6, 103.5, 117.4, 127.6, 135.0], "energy_meV_per_formula_unit": [0.0, 9.9, 46.7, 95.7, 143.4, 164.2, 143.9, 94.6, 42.9, 11.7, 3.2], "largest_force_left_eV_per_A": 0.06}}, "top": {"r²SCAN+rVV10": {"a_b_c_A": [5.276, 4.985, 4.983], "volume_per_cation_site_A3": 32.76, "by_element": {"Y": {"coordination": 6.2, "bond_A": 2.267, "bader_charge_e": 2.23}, "Hf": {"coordination": 6.1, "bond_A": 2.112, "bader_charge_e": 2.71}, "O": {"coordination": 3.1, "bond_A": 2.106, "bader_charge_e": -1.36}}, "mean_anion_shifts_from_fluorite_A": {"tetragonal_along_a": 0.355, "polar_along_c": 0.614, "antipolar_along_c": 0.614}}, "gap_eV": {"r²SCAN+rVV10": 3.77, "HSE06": 4.81}}}}, "easiest_uniform_route": {"r²SCAN+rVV10": "with the layers changing roles or by the tetragonal structure (within 2 meV)", "note": "r²SCAN+rVV10 counts the second band with the layers changing roles. The other methods have only the first bands."}, "lowest_free_path_found": {"search": "PET-MAD relaxed 14 paths, towards 3 reversed states. The one that was kept, by its r²SCAN+rVV10 top, began as the route across the cation planes, taken by single rows of oxygen. It has 11 high summits in PET-MAD, of which r²SCAN+rVV10 refined 2. No path began from the second, lower band with the layers changing roles, which might have led to a lower one.", "barrier_meV_per_formula_unit": {"r²SCAN+rVV10": 51.2, "r²SCAN": 55.7, "PBEsol": 50.5, "LDA": 49.5, "HSE06": 61.5}, "PET-MAD": {"deepest_well_on_the_way_under_both_polar_states_meV_per_formula_unit": 8}, "r²SCAN+rVV10": {"barrier_eV_per_cell": 1.64, "barrier_over_the_lowest_uniform_one": 0.78, "rows_of_oxygen_at_the_top": {"under a fifth of the way": 6, "on their way": 2, "over four fifths of the way": 0}}, "top": {"r²SCAN+rVV10": {"a_b_c_A": [5.234, 5.013, 5.062], "volume_per_cation_site_A3": 33.21, "by_element": {"Y": {"coordination": 6.2, "bond_A": 2.261, "bader_charge_e": 2.23}, "Hf": {"coordination": 6.6, "bond_A": 2.128, "bader_charge_e": 2.72}, "O": {"coordination": 3.3, "bond_A": 2.129, "bader_charge_e": -1.37}}, "mean_anion_shifts_from_fluorite_A": {"tetragonal_along_a": 0.352, "polar_along_c": 0.415, "antipolar_along_c": 0.419}}, "gap_eV": {"r²SCAN+rVV10": 3.79, "HSE06": 4.89}}}, "changes": {"from": "HfO2, stress-free", "the barrier to uniform reversal by the tetragonal structure, in meV per formula unit": {"r²SCAN+rVV10": -19.2, "r²SCAN": -18.5, "PBEsol": -17.8, "LDA": -18.7, "HSE06": -19.2, "methods_agree_on_the_sign": "yes"}, "the barrier to uniform reversal with the layers changing roles, in meV per formula unit": {"r²SCAN+rVV10": 3.2, "r²SCAN": 3.7, "PBEsol": 2.3, "HSE06": 5.3, "methods_agree_on_the_sign": "yes among these, but there is no value in LDA"}, "the barrier to uniform reversal across the cation planes, in meV per formula unit": {"r²SCAN+rVV10": -3.4, "r²SCAN": -6.0, "PBEsol": -5.7, "LDA": -3.9, "HSE06": -7.1, "methods_agree_on_the_sign": "yes"}, "the barrier on the lowest free path found, in meV per formula unit": {"r²SCAN+rVV10": -9.7, "r²SCAN": -9.7, "PBEsol": -9.5, "LDA": -10.2, "methods_agree_on_the_sign": "yes"}, "the polarisation that reverses by the tetragonal structure, in μC/cm²": {"r²SCAN+rVV10": -4.9, "r²SCAN": -4.7, "PBEsol": -4.9, "LDA": -5.2, "methods_agree_on_the_sign": "yes"}, "the polarisation that reverses across the cation planes, in μC/cm²": {"r²SCAN+rVV10": -0.7, "r²SCAN": -0.8, "PBEsol": -0.6, "LDA": -0.4, "methods_agree_on_the_sign": "yes"}}, "r²SCAN+rVV10_structure_at_the_top_by_the_tetragonal_structure": {"cell_A": [[10.409, 0.0, 0.0], [0.0, 10.146, 0.0], [0.0, 0.0, 10.154]], "fractional_positions": {"Y": "0.9903 0.0074 0.0246; 0.2505 0.5080 0.2739", "Hf": "0.9943 0.0034 0.5268; 0.0151 0.2511 0.2703; 0.0011 0.2577 0.7749; 0.9928 0.5126 0.0286; 0.9931 0.5011 0.5250; 0.0091 0.7524 0.2728; 0.0020 0.7484 0.7783; 0.2481 0.9995 0.2699; 0.2560 0.9978 0.7667; 0.2377 0.2369 0.0036; 0.2427 0.2443 0.5237; 0.2604 0.5072 0.7782; 0.2446 0.7548 0.0194; 0.2383 0.7387 0.5246; 0.4952 0.0035 0.0193; 0.4887 0.9959 0.5159; 0.5088 0.2390 0.2826; 0.4984 0.2493 0.7728; 0.5160 0.5115 0.0152; 0.4961 0.5000 0.5222; 0.5101 0.7392 0.2760; 0.5040 0.7522 0.7672; 0.7608 0.0066 0.2839; 0.7573 0.0089 0.7747; 0.7366 0.2474 0.0350; 0.7462 0.2468 0.5325; 0.7594 0.5018 0.2796; 0.7588 0.5081 0.7778; 0.7410 0.7605 0.0244; 0.7468 0.7492 0.5249", "O": "0.1448 0.1269 0.1435; 0.0994 0.1084 0.3861; 0.1501 0.1024 0.6322; 0.1104 0.1254 0.8854; 0.1117 0.3722 0.1250; 0.1578 0.3518 0.3815; 0.0839 0.3475 0.6183; 0.1595 0.3629 0.8666; 0.1411 0.6288 0.1325; 0.1016 0.6180 0.3946; 0.1487 0.5997 0.6385; 0.1067 0.6163 0.8878; 0.1015 0.8693 0.1430; 0.1648 0.8595 0.3834; 0.0855 0.8510 0.6278; 0.1538 0.8642 0.8779; 0.3918 0.1661 0.1344; 0.3530 0.1304 0.3924; 0.3989 0.1271 0.6434; 0.3537 0.1255 0.8865; 0.4115 0.3854 0.3763; 0.3426 0.3779 0.6384; 0.4001 0.3793 0.9104; 0.4008 0.6193 0.1451; 0.3644 0.6420 0.4042; 0.3981 0.6248 0.6519; 0.3598 0.6337 0.8984; 0.3364 0.9063 0.1119; 0.4140 0.8955 0.3590; 0.3406 0.8798 0.6214; 0.4056 0.8874 0.8715; 0.6383 0.1118 0.1544; 0.6085 0.1140 0.4060; 0.6452 0.1305 0.6593; 0.5976 0.1413 0.9076; 0.5807 0.3677 0.1437; 0.6608 0.3609 0.3917; 0.5920 0.3753 0.6473; 0.6575 0.3886 0.9028; 0.6531 0.6187 0.1459; 0.6085 0.6110 0.3968; 0.6487 0.6251 0.6484; 0.6094 0.6378 0.8945; 0.5798 0.8555 0.1270; 0.6584 0.8587 0.3812; 0.5913 0.8712 0.6334; 0.6487 0.8896 0.8940; 0.8823 0.1430 0.1606; 0.8549 0.1292 0.4118; 0.8992 0.1298 0.6548; 0.8466 0.1436 0.8993; 0.8435 0.3923 0.1289; 0.9108 0.3862 0.3788; 0.8419 0.3866 0.6372; 0.9130 0.3975 0.8796; 0.8973 0.6332 0.1571; 0.8539 0.6280 0.4061; 0.8978 0.6310 0.6527; 0.8550 0.6347 0.9067; 0.8363 0.8871 0.1385; 0.9104 0.8862 0.3809; 0.8365 0.8939 0.6254; 0.8947 0.8818 0.8740"}}, "notes_on_the_results": {"doubts": ["In LDA the band with the layers changing roles settled on another way than in r²SCAN+rVV10, so its top (58.5 meV per formula unit) isn't counted as this route's barrier."]}, "run_times": ["tighter r²SCAN+rVV10 relaxations of the phases in our DFT code, 15 runs (95 atoms): 56 to 381 s each on 8 vCPUs (AMD EPYC, Intel Xeon).", "one route's r²SCAN+rVV10 relaxations and elastic bands in our DFT code, with starts and steps from PET-MAD, 3 runs (95 atoms): 929 to 1,864 s each on 4 vCPUs (AMD EPYC).", "one route's r²SCAN+rVV10 relaxations and elastic bands in our DFT code, with starts and steps from PET-MAD (95 atoms): 302 s on 16 vCPUs (AMD EPYC).", "a search for paths with PET-MAD, and its r²SCAN+rVV10 saddles in our DFT code, 2 runs (95 atoms): 1,368 to 1,909 s each on 16 vCPUs (AMD EPYC).", "r²SCAN+rVV10 single points in our DFT code, with a search for lower electronic states and Bader charges (95 atoms): 747 s on 16 vCPUs (AMD EPYC).", "the phases, bands and saddle relaxed again in r²SCAN, in our DFT code, with steps from PET-MAD (95 atoms): 3,053 s on 8 vCPUs (AMD EPYC).", "tighter r²SCAN relaxations of the phases in our DFT code (95 atoms): 792 s on 8 vCPUs (Intel Xeon).", "r²SCAN single points in our DFT code, with a search for lower electronic states (95 atoms): 591 s on 16 vCPUs (AMD EPYC).", "the phases, bands and saddle relaxed again in PBEsol, in our DFT code, with steps from PET-MAD (95 atoms): 1,289 s on 8 vCPUs (AMD EPYC).", "tighter PBEsol relaxations of the phases in our DFT code (95 atoms): 396 s on 8 vCPUs (Intel Xeon).", "PBEsol single points in our DFT code, with a search for lower electronic states (95 atoms): 160 s on 16 vCPUs (AMD EPYC).", "the phases, bands and saddle relaxed again in LDA, in our DFT code, with steps from PET-MAD (95 atoms): 2,725 s on 8 vCPUs (AMD EPYC).", "tighter LDA relaxations of the phases in our DFT code (95 atoms): 321 s on 8 vCPUs (AMD EPYC).", "LDA single points in our DFT code, with a search for lower electronic states (95 atoms): 143 s on 16 vCPUs (AMD EPYC).", "HSE06 single points in our DFT code, with a search for lower electronic states (95 atoms): 81 s on one H200.", "r²SCAN+rVV10 single points in our DFT code, with a search for lower electronic states and Berry phases (95 atoms): 1,942 s on 8 vCPUs (AMD EPYC).", "r²SCAN single points in our DFT code, with a search for lower electronic states and Berry phases (95 atoms): 1,439 s on 16 vCPUs (Intel Xeon).", "PBEsol single points in our DFT code, with a search for lower electronic states and Berry phases (95 atoms): 469 s on 16 vCPUs (AMD EPYC).", "LDA single points in our DFT code, with a search for lower electronic states and Berry phases (95 atoms): 433 s on 16 vCPUs (AMD EPYC).", "r²SCAN+rVV10 single points in our DFT code, with a search for lower electronic states, 3 runs (95 atoms): 95 to 196 s each on 16 vCPUs (AMD EPYC).", "one route's r²SCAN+rVV10 relaxations and elastic bands in our DFT code, with starts and steps from PET-MAD (95 atoms): 651 s on 8 vCPUs (AMD EPYC).", "HSE06 single points in our DFT code, with a search for lower electronic states (95 atoms): 81 s on one H100."]}